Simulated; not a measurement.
{"formula": "SrMgAl2Sn", "space_group": "Imm2", "property": "orbital make-up of the electronic states", "method": {"name": "r²SCAN, with Löwdin's projections of the states", "program": "our DFT code", "known_error": "In our tests on 61 crystals, our DFT code and VASP agreed within 0.05 eV on a centre and 1 point on a share nine times in ten, but another choice of orbitals often changes a share by 10 to 60% of itself, and typically moves a centre by 0.1 eV, or by 0.3 for an early metal's d and 0.7 for a metal's p."}, "notes": ["Our DFT code projects the states on free atoms' orbitals, made orthogonal by Löwdin's method, and our own script averages over energy, so counts and shares are approximate.", "A shell's centre is the mean energy of the middle 80% of its filled states, over all its element's atoms, and its marks are the means around their 10% and 90% points. Its count includes its share of the bonds, so a formally empty shell has one too.", "Energies are from the Fermi level, and states are counted down to −17 eV. A shell may have gaps between its marks, so its centre is a mean and needn't be a level. Weight in a distant band can pull a mark far out, and the centre too.", "Densities of states are of both spins, and are converged to about 5%, except beside narrow peaks and in dips. Those at the Fermi level are averaged over about 0.1 eV, so beside a steep edge they take in its tail.", "The rest of the states lies in shells that aren't named, such as most elements' outer s, or in no orbital, as between the atoms. Most metals' empty p shells aren't projected on, so their neighbours' counts and shares take in part of that weight.", "The empty d shell of Sr is projected on for the shares, and not for the counts.", "The d shell of Sr is wide enough to take in part of the neighbours' states, so its weight at the Fermi level can be too high.", "These states are calculated without spin–orbit coupling, which would split Sn 5p."], "structure": {"cell": {"a": 4.602, "b": 4.637, "c": 11.762}, "sites": [["Sr", "2a", 0, 0, 0], ["Mg", "2b", 0, 0.5, 0.254], ["Al", "2a", 0, 0, 0.3808], ["Al", "2b", 0, 0.5, 0.7588], ["Sn", "2a", 0, 0, 0.611]], "relaxed_in": "r²SCAN", "starting_structure": "a calculated one from the Alexandria database"}, "values": {"filled_shells": {"Al 3p": {"electrons_per_atom": 2.7, "centre_eV": -2.98, "lower_mark_eV": -6.9, "upper_mark_eV": -0.8}, "Sn 5s": {"electrons_per_atom": 1.4, "centre_eV": -8.02, "lower_mark_eV": -9.3, "upper_mark_eV": -3.6}, "Sn 5p": {"electrons_per_atom": 3.6, "centre_eV": -2.81, "lower_mark_eV": -5.6, "upper_mark_eV": -1.0}}, "states_at_the_fermi_level_per_eV_per_atom": 0.29, "mean_states_per_eV_per_atom_in_ranges_from_the_fermi_level": {"−1.5 to 0 eV": 0.3, "−0.3 to 0 eV": 0.28, "0 to 0.3 eV": 0.29, "0 to 1.5 eV": 0.42}, "shares_at_the_fermi_level_percent": {"Al 3p": 35, "Sr 4d": 19, "Sn 5p": 15, "Sn 5s": 6, "the rest": 25}, "states_at_the_fermi_level_per_eV_per_atom_of_its_element": {"Sr 4d": 0.28, "Al 3p": 0.25, "Sn 5s": 0.085, "Sn 5p": 0.21}}, "ground_state": {"method": "r²SCAN", "program": "our DFT code", "energy_above_hull_meV_per_atom": 84, "magnetic_order": "none"}, "notes_on_the_results": {"notes": ["Within 1.5 eV of the Fermi level the density of states, per eV and atom and averaged over about 0.1 eV, is highest (0.63) at the upper end of that range. Within 1.5 eV of the Fermi level it is lowest (0.22) at −0.35 eV."]}, "run_times": {"this_property": ["Our DFT code, r²SCAN single point with density of states, 2 runs (5 atoms, 8×8×8 k-mesh, 15×15×15 k-mesh for the density of states): 18 to 31 s each on 16 vCPUs.", "Of these, the runs added for the analysis of the shells (methods run: r²SCAN) used 8.3 vCPU-minutes.", "Of these, the runs added for the analysis of the Fermi level (methods run: r²SCAN) used 4.8 vCPU-minutes.", "A calculation may also rest on runs that weren't added for it."]}}